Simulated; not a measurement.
{"material": "Lu₃Si₅ on O-terminated diamond(111)", "family": "contacts to diamond", "design": {"semiconductor": "diamond", "face": "(111)", "contact": "Lu3Si5", "termination": "O"}, "name": "Lu₃Si₅ on O-terminated diamond(111)", "semiconductor": "diamond", "semiconductor_face": "(111)", "contact": "Lu3Si5", "contact_structure": "AlB₂ type with ordered vacancies", "contact_space_group": "P-62m", "spin": "none, so any magnetic order is left out", "terminating_element": "O", "segregated_element": null, "method": "Periodic cells of alternating semiconductor and contact, each with two interfaces and its own orientation of the contact, which takes the strain. The learned potential PET-MAD chose each cell's endings and arrangement. Our DFT code then relaxed all but the semiconductor's middle in r²SCAN (PAW, 480 eV). That build's own runs of the bulk crystals set its energies and levels against tables of the crystals' lattices, energies of formation and HSE06 band edges. A barrier joins r²SCAN's Fermi level to the bulk's HSE06 band edges through the electrostatic potential in that middle, with spin–orbit coupling in the valence edge. It and the interface energy are means of the cell's two interfaces. The interface energy is against the bulk semiconductor and the strained contact, whose strain energy is the learned potential's, at the chemical potentials given, which are in the middle of any range that is left free, and against the pure element for any added atoms. That with no reservoir has each cell at the potentials that favour it least, of those that the two crystals allow. A relaxation has settled once its forces are under 0.12 eV/Å and the next step promises under 0.03 eV, or once they are under 0.35 eV/Å and two steps have gained under 0.03 eV.", "check_against_measurements": {"summary": "This method failed its comparison with measurements on such contacts. Against published hole barriers of 38 contacts on bare or terminated diamond, it was 0.62 eV off (root mean square), and 0.31 eV too high on average. The difference between two contacts or terminations was 0.66 eV off, which ties with the 0.67 eV of predicting none. Compounds and interface energies are unchecked. That comparison came before terminated faces were made to keep their order, and a rerun of most of those cases was no better. The calculated gap is 5.30 eV, against a measured 5.47 (as quoted by Baumann and Nemanich, Journal of Applied Physics 83, 2072, 1998). So these values are this method's, and aren't known to be a real contact's.", "properties": {}}, "notes": ["the interface energy includes the added atoms' binding, against their own gas or crystal, so it can be negative", "the 4f electrons of Lu are held in the core, as for a trivalent atom", "every interface is clean and at 0 K; the search lets the outer 3 to 4 Å of each crystal mix, which for a reactive metal can take up most or all of the contact, as that may be only 11 Å thick", "the search is short and can miss the lowest arrangement, and the barriers have no image lowering or band bending", "the k-mesh is shifted to leave out the zone's centre, so states at a band's very edge aren't sampled; a negative barrier means that the Fermi level lies in the band, and its size is rough", "VASP supplied the band edges' small steps from the k-mesh to the true extrema, and the spin–orbit shift", "each face has one terminating atom for each of its outer atoms, and the search favoured arrangements that keep that layer on it under the contact"], "electron_barrier_eV": 4.25, "hole_barrier_eV": 1.04, "hse06_band_gap_eV": 5.3, "interface_energy_J_per_m2": -5.8, "interface_energy_with_no_reservoir_J_per_m2": -5.48, "values_are": "means over the cells", "cells_without_a_result": 0, "barrier_standard_error_eV": 0.37, "barrier_standard_error_is": "from the 0.52 eV by which such a contact's cells usually scatter", "chemical_potentials_against_the_elements_eV": {"C": 0.0, "Lu": -0.85, "Si": -0.51}, "cells": [{"contact_face": "(0001)", "contact_strains_percent": [3.3, 3.3], "area_angstrom2": 38.4, "formula": "C154Lu12O14Si15", "electron_barrier_eV": 4.25, "hole_barrier_eV": 1.04, "interface_energy_J_per_m2": -5.74, "k_mesh": [6, 6, 1], "largest_force_eV_per_angstrom": 0.327, "relaxation_settled": true, "thickest_mixed_layer_angstrom": 0.0, "contact_atoms": 27, "contact_atoms_over_3.6_angstrom_from_the_semiconductors": 21, "structure_from_the_learned_potential": {"lattice_angstrom": [[-1.259, 6.541, 0.0], [-5.035, -4.361, 0.0], [1.396, 3.061, 38.789]], "species": ["Si", "Si", "Si", "Si", "Si", "Lu", "Lu", "Lu", "O", "O", "O", "O", "O", "O", "O", "C", "C", "C", "C", "C", "C", "C", "C", "C", "C", "C", "C", "C", "C", "C", "C", "C", "C", "C", "C", "C", "C", "C", "C", "C", "C", "C", "C", "C", "C", "C", "C", "C", "C", "C", "C", "C", "C", "C", "C", "C", "C", "C", "C", "C", "C", "C", "C", "C", "C", "C", "C", "C", "C", "C", "C", "C", "C", "C", "C", "C", "C", "C", "C", "C", "C", "C", "C", "C", "C", "C", "C", "C", "C", "C", "C", "C", "C", "C", "C", "C", "C", "C", "C", "C", "C", "C", "C", "C", "C", "C", "C", "C", "C", "C", "C", "C", "C", "C", "C", "C", "C", "C", "C", "C", "C", "C", "C", "C", "C", "C", "C", "C", "C", "C", "C", "C", "C", "C", "C", "C", "C", "C", "C", "C", "C", "C", "C", "C", "C", "C", "C", "C", "C", "C", "C", "C", "C", "C", "C", "C", "C", "C", "C", "C", "C", "C", "C", "C", "C", "C", "C", "C", "C", "O", "O", "O", "O", "O", "O", "O", "Lu", "Lu", "Lu", "Si", "Si", "Si", "Si", "Si", "Lu", "Lu", "Lu", "Si", "Si", "Si", "Si", "Si", "Lu", "Lu", "Lu"], "cartesian_positions_angstrom": [[-2.388, 4.023, -15.505], [-3.718, 0.396, -15.486], [-1.363, -0.116, -15.472], [-4.403, 2.716, -15.438], [-5.288, -1.408, -15.422], [-2.918, -1.546, -13.285], [-2.32, 1.829, -13.272], [-5.774, 1.03, -13.266], [-2.492, 4.355, -12.089], [-3.864, 2.172, -11.979], [-2.5, 0.05, -11.988], [-4.96, -0.106, -11.888], [-0.061, 0.069, -11.872], [-3.857, -2.284, -11.808], [-1.149, 2.243, -11.826], [-2.512, 4.366, -10.635], [-3.797, 2.18, -10.582], [-2.516, 0.017, -10.579], [-5.014, -0.024, -10.534], [-0.013, 0.015, -10.528], [-3.79, -2.204, -10.485], [-1.232, 2.198, -10.499], [-2.523, 2.92, -10.049], [-2.508, -1.45, -10.053], [-1.261, 5.079, -10.045], [-3.774, 0.732, -10.027], [-1.264, 0.734, -9.999], [-5.041, 2.896, -9.979], [-5.024, -1.455, -9.946], [-2.527, 2.912, -8.497], [-1.262, 5.079, -8.493], [-2.501, -1.452, -8.495], [-3.772, 0.727, -8.488], [-1.263, 0.721, -8.479], [-5.028, 2.894, -8.464], [-5.029, -1.453, -8.451], [-3.771, 3.634, -7.969], [-1.255, -0.729, -7.962], [-2.519, 1.453, -7.97], [-5.035, 1.445, -7.963], [-1.265, 3.631, -7.962], [-5.035, -2.915, -7.951], [-3.764, -0.727, -7.964], [-2.518, 1.453, -6.429], [-1.259, -0.73, -6.425], [-3.771, 3.64, -6.428], [-5.037, -2.909, -6.416], [-3.767, -0.724, -6.423], [-5.037, 1.45, -6.423], [-1.266, 3.631, -6.424], [-5.039, -0.003, -5.909], [-2.511, 0.001, -5.911], [-3.774, 2.181, -5.913], [-1.265, 2.179, -5.909], [-1.262, 6.538, -5.905], [-2.516, 4.363, -5.908], [-3.772, -2.182, -5.91], [-5.041, 0.002, -4.364], [-2.519, -0.0, -4.371], [-3.781, 2.187, -4.365], [-2.52, 4.362, -4.368], [-1.266, 2.178, -4.368], [-0.004, 0.002, -4.362], [-3.778, -2.18, -4.367], [-5.042, -1.453, -3.854], [-1.263, 5.089, -3.851], [-3.778, 0.727, -3.856], [-5.04, 2.909, -3.851], [-1.264, 0.726, -3.853], [-2.52, 2.91, -3.853], [-2.518, -1.453, -3.853], [-5.036, -1.454, -2.313], [-1.259, 5.088, -2.313], [-3.777, 0.727, -2.313], [-5.036, 2.907, -2.313], [-1.259, 0.727, -2.313], [-2.518, 2.907, -2.313], [-2.518, -1.454, -2.313], [-3.777, -0.727, -1.799], [-5.036, 1.454, -1.799], [-2.518, 1.454, -1.799], [-3.777, 3.634, -1.799], [-5.036, -2.907, -1.799], [-1.259, 3.634, -1.799], [-1.259, -0.727, -1.799], [-3.777, -0.727, -0.257], [-5.036, 1.454, -0.257], [-2.518, 1.454, -0.257], [-3.777, 3.634, -0.257], [-5.036, -2.907, -0.257], [-1.259, 3.634, -0.257], [-1.259, -0.727, -0.257], [-2.518, 0.0, 0.257], [-3.777, 2.18, 0.257], [-1.259, 2.18, 0.257], [-2.518, 4.361, 0.257], [-3.777, -2.18, 0.257], [-5.036, 0.0, 0.257], [-1.259, 6.541, 0.257], [-2.518, 0.0, 1.799], [-3.777, 2.18, 1.799], [-1.259, 2.18, 1.799], [-2.518, 4.361, 1.799], [-3.777, -2.18, 1.799], [-5.036, 0.0, 1.799], [-1.259, 6.541, 1.799], [-1.259, 0.727, 2.313], [-2.518, 2.907, 2.313], [-5.036, -1.454, 2.313], [-1.259, 5.088, 2.313], [-2.518, -1.454, 2.313], [-3.777, 0.727, 2.313], [-5.036, 2.907, 2.313], [-1.264, 0.726, 3.851], [-2.522, 2.908, 3.855], [-5.047, -1.455, 3.856], [-1.261, 5.088, 3.858], [-2.526, -1.45, 3.851], [-3.784, 0.727, 3.85], [-5.042, 2.908, 3.853], [-2.523, 1.452, 4.363], [-5.04, 1.456, 4.367], [-3.784, 3.639, 4.362], [-5.042, -2.911, 4.364], [-1.266, -0.726, 4.362], [-3.785, -0.726, 4.363], [-1.266, 3.632, 4.374], [-2.516, 1.45, 5.908], [-3.78, 3.638, 5.907], [-1.26, -0.728, 5.904], [-1.261, 3.632, 5.915], [-5.04, 1.452, 5.907], [-5.035, -2.909, 5.907], [-3.779, -0.724, 5.91], [-6.297, 2.178, 6.422], [-2.519, 4.364, 6.421], [-3.78, 2.18, 6.414], [-5.044, -0.0, 6.423], [-3.779, -2.176, 6.425], [-1.253, 2.174, 6.422], [-2.514, -0.001, 6.43], [-3.78, 2.176, 7.943], [-2.521, 4.364, 7.96], [-1.257, 6.539, 7.965], [-5.035, -0.002, 7.962], [-1.251, 2.172, 7.962], [-3.772, -2.174, 7.969], [-2.511, 0.001, 7.971], [-2.516, 2.9, 8.446], [-3.78, 0.722, 8.458], [-5.034, 2.912, 8.468], [-5.032, -1.454, 8.482], [-1.266, 5.083, 8.493], [-2.511, -1.439, 8.494], [-1.247, 0.716, 8.496], [-2.518, 2.902, 9.946], [-3.785, 0.728, 9.968], [-5.031, 2.911, 9.986], [-5.035, -1.453, 10.02], [-1.266, 5.084, 10.05], [-2.511, -1.438, 10.047], [-1.251, 0.726, 10.052], [-2.545, 1.455, 10.485], [-3.756, 3.624, 10.492], [-5.026, 1.471, 10.522], [-1.272, 3.6, 10.542], [-3.793, -0.705, 10.563], [-5.013, -2.899, 10.572], [-1.255, -0.723, 10.633], [-2.648, 1.463, 11.809], [-3.67, 3.558, 11.818], [-4.991, 1.542, 11.862], [-1.304, 3.505, 11.899], [-3.833, -0.643, 11.95], [-4.948, -2.891, 11.977], [-1.252, -0.746, 12.104], [-5.781, 0.459, 13.262], [-3.284, -2.087, 13.261], [-1.492, 1.117, 13.278], [-2.568, 3.22, 15.403], [-3.592, 0.179, 15.439], [-5.724, 2.635, 15.458], [-5.237, -1.606, 15.48], [-1.438, -0.914, 15.514], [-3.133, -2.267, 17.435], [-1.789, 1.262, 17.435], [-5.689, 0.507, 17.439], [-1.438, -0.893, 19.389], [-3.6, 0.16, 19.414], [-5.216, -1.623, 19.387], [-2.541, 3.241, 19.386], [-5.728, 2.626, 19.385], [-3.122, -2.318, 21.343], [-1.801, 1.292, 21.348], [-5.695, 0.544, 21.346]]}, "structure_relaxed_in_r2scan": {"lattice_angstrom": [[-1.259, 6.541, 0.0], [-5.035, -4.361, 0.0], [1.39, 2.996, 39.037]], "species": ["Si", "Si", "Si", "Si", "Si", "Lu", "Lu", "Lu", "O", "O", "O", "O", "O", "O", "O", "C", "C", "C", "C", "C", "C", "C", "C", "C", "C", "C", "C", "C", "C", "C", "C", "C", "C", "C", "C", "C", "C", "C", "C", "C", "C", "C", "C", "C", "C", "C", "C", "C", "C", "C", "C", "C", "C", "C", "C", "C", "C", "C", "C", "C", "C", "C", "C", "C", "C", "C", "C", "C", "C", "C", "C", "C", "C", "C", "C", "C", "C", "C", "C", "C", "C", "C", "C", "C", "C", "C", "C", "C", "C", "C", "C", "C", "C", "C", "C", "C", "C", "C", "C", "C", "C", "C", "C", "C", "C", "C", "C", "C", "C", "C", "C", "C", "C", "C", "C", "C", "C", "C", "C", "C", "C", "C", "C", "C", "C", "C", "C", "C", "C", "C", "C", "C", "C", "C", "C", "C", "C", "C", "C", "C", "C", "C", "C", "C", "C", "C", "C", "C", "C", "C", "C", "C", "C", "C", "C", "C", "C", "C", "C", "C", "C", "C", "C", "C", "C", "C", "C", "C", "C", "O", "O", "O", "O", "O", "O", "O", "Lu", "Lu", "Lu", "Si", "Si", "Si", "Si", "Si", "Lu", "Lu", "Lu", "Si", "Si", "Si", "Si", "Si", "Lu", "Lu", "Lu"], "cartesian_positions_angstrom": [[-2.38, 4.002, -15.582], [-3.715, 0.393, -15.526], [-1.396, -0.152, -15.559], [-4.359, 2.72, -15.549], [-5.298, -1.386, -15.598], [-2.889, -1.518, -13.287], [-2.342, 1.829, -13.28], [-5.753, 1.047, -13.268], [-2.501, 4.372, -12.073], [-3.852, 2.17, -11.974], [-2.5, 0.055, -11.985], [-4.976, -0.086, -11.896], [-0.058, 0.058, -11.874], [-3.853, -2.254, -11.833], [-1.178, 2.232, -11.837], [-2.503, 4.352, -10.632], [-3.788, 2.166, -10.586], [-2.506, 0.005, -10.586], [-5.006, -0.04, -10.544], [-0.005, -0.003, -10.536], [-3.782, -2.214, -10.51], [-1.228, 2.173, -10.512], [-2.523, 2.916, -10.053], [-2.512, -1.447, -10.05], [-1.264, 5.08, -10.04], [-3.773, 0.729, -10.028], [-1.268, 0.731, -9.997], [-5.04, 2.9, -9.984], [-5.035, -1.456, -9.958], [-2.522, 2.914, -8.496], [-1.259, 5.078, -8.49], [-2.506, -1.451, -8.494], [-3.77, 0.726, -8.488], [-1.262, 0.723, -8.474], [-5.025, 2.896, -8.466], [-5.031, -1.456, -8.456], [-3.771, 3.64, -7.965], [-1.256, -0.729, -7.96], [-2.52, 1.46, -7.968], [-5.032, 1.446, -7.965], [-1.261, 3.635, -7.959], [-5.031, -2.913, -7.952], [-3.769, -0.725, -7.964], [-2.515, 1.455, -6.426], [-1.256, -0.731, -6.418], [-3.773, 3.636, -6.423], [-5.034, -2.912, -6.418], [-3.772, -0.727, -6.425], [-5.033, 1.45, -6.425], [-1.26, 3.631, -6.419], [-5.033, -0.0, -5.909], [-2.517, -0.001, -5.909], [-3.773, 2.179, -5.912], [-1.256, 2.178, -5.906], [-1.255, 6.537, -5.907], [-2.515, 4.358, -5.904], [-3.774, -2.181, -5.909], [-5.032, -0.003, -4.366], [-2.51, -0.001, -4.368], [-3.775, 2.181, -4.369], [-2.513, 4.36, -4.365], [-1.255, 2.178, -4.366], [0.002, -0.002, -4.368], [-3.771, -2.183, -4.367], [-5.03, -1.457, -3.853], [-1.255, 5.087, -3.853], [-3.77, 0.726, -3.855], [-5.034, 2.904, -3.853], [-1.254, 0.725, -3.851], [-2.513, 2.905, -3.853], [-2.513, -1.455, -3.853], [-5.036, -1.454, -2.313], [-1.259, 5.088, -2.313], [-3.777, 0.727, -2.313], [-5.036, 2.907, -2.313], [-1.259, 0.727, -2.313], [-2.518, 2.907, -2.313], [-2.518, -1.454, -2.313], [-3.777, -0.727, -1.799], [-5.036, 1.454, -1.799], [-2.518, 1.454, -1.799], [-3.777, 3.634, -1.799], [-5.036, -2.907, -1.799], [-1.259, 3.634, -1.799], [-1.259, -0.727, -1.799], [-3.777, -0.727, -0.257], [-5.036, 1.454, -0.257], [-2.518, 1.454, -0.257], [-3.777, 3.634, -0.257], [-5.036, -2.907, -0.257], [-1.259, 3.634, -0.257], [-1.259, -0.727, -0.257], [-2.518, 0.0, 0.257], [-3.777, 2.18, 0.257], [-1.259, 2.18, 0.257], [-2.518, 4.361, 0.257], [-3.777, -2.18, 0.257], [-5.036, 0.0, 0.257], [-1.259, 6.541, 0.257], [-2.518, 0.0, 1.799], [-3.777, 2.18, 1.799], [-1.259, 2.18, 1.799], [-2.518, 4.361, 1.799], [-3.777, -2.18, 1.799], [-5.036, 0.0, 1.799], [-1.259, 6.541, 1.799], [-1.259, 0.727, 2.313], [-2.518, 2.907, 2.313], [-5.036, -1.454, 2.313], [-1.259, 5.088, 2.313], [-2.518, -1.454, 2.313], [-3.777, 0.727, 2.313], [-5.036, 2.907, 2.313], [-1.256, 0.734, 3.853], [-2.515, 2.912, 3.851], [-5.03, -1.451, 3.851], [-1.256, 5.092, 3.852], [-2.516, -1.45, 3.853], [-3.776, 0.731, 3.851], [-5.032, 2.91, 3.848], [-2.516, 1.459, 4.364], [-5.032, 1.459, 4.367], [-3.774, 3.637, 4.364], [-5.027, -2.904, 4.37], [-1.256, -0.72, 4.364], [-3.773, -0.72, 4.368], [-1.254, 3.637, 4.365], [-2.513, 1.457, 5.903], [-3.773, 3.645, 5.903], [-1.254, -0.725, 5.904], [-1.256, 3.633, 5.906], [-5.032, 1.453, 5.905], [-5.03, -2.906, 5.911], [-3.769, -0.72, 5.91], [-6.289, 2.18, 6.424], [-2.512, 4.367, 6.422], [-3.773, 2.188, 6.41], [-5.035, -0.0, 6.421], [-3.77, -2.171, 6.423], [-1.252, 2.179, 6.424], [-2.507, 0.007, 6.422], [-3.776, 2.184, 7.944], [-2.518, 4.368, 7.961], [-1.253, 6.546, 7.964], [-5.038, 0.008, 7.959], [-1.25, 2.178, 7.964], [-3.771, -2.169, 7.964], [-2.515, 0.007, 7.964], [-2.512, 2.912, 8.455], [-3.783, 0.731, 8.473], [-5.033, 2.922, 8.474], [-5.029, -1.442, 8.479], [-1.264, 5.097, 8.486], [-2.512, -1.433, 8.492], [-1.249, 0.724, 8.491], [-2.516, 2.907, 9.956], [-3.783, 0.73, 9.992], [-5.034, 2.918, 9.995], [-5.032, -1.454, 10.018], [-1.262, 5.092, 10.034], [-2.512, -1.438, 10.047], [-1.247, 0.73, 10.047], [-2.548, 1.478, 10.508], [-3.764, 3.648, 10.507], [-5.037, 1.496, 10.536], [-1.277, 3.628, 10.542], [-3.804, -0.693, 10.58], [-5.029, -2.879, 10.58], [-1.257, -0.71, 10.623], [-2.614, 1.478, 11.834], [-3.687, 3.597, 11.83], [-5.009, 1.542, 11.873], [-1.293, 3.541, 11.891], [-3.833, -0.656, 11.972], [-4.973, -2.884, 11.98], [-1.225, -0.737, 12.063], [-5.702, 0.409, 13.265], [-3.356, -2.132, 13.27], [-1.488, 1.01, 13.281], [-2.564, 3.198, 15.54], [-3.596, 0.061, 15.522], [-5.761, 2.544, 15.587], [-5.272, -1.706, 15.508], [-1.458, -0.978, 15.558], [-3.177, -2.25, 17.568], [-1.742, 1.174, 17.552], [-5.767, 0.382, 17.568], [-1.48, -0.946, 19.515], [-3.615, 0.104, 19.539], [-5.251, -1.676, 19.52], [-2.539, 3.184, 19.503], [-5.801, 2.589, 19.514], [-3.137, -2.39, 21.456], [-1.785, 1.242, 21.463], [-5.752, 0.468, 21.471]]}}, {"contact_face": "(10-10)", "contact_strains_percent": [1.5, -7.0], "area_angstrom2": 49.4, "formula": "C198Lu14O18Si22", "electron_barrier_eV": 4.25, "hole_barrier_eV": 1.04, "interface_energy_J_per_m2": -5.85, "k_mesh": [4, 4, 1], "largest_force_eV_per_angstrom": 0.3, "relaxation_settled": true, "thickest_mixed_layer_angstrom": 0.0, "contact_atoms": 36, "contact_atoms_over_3.6_angstrom_from_the_semiconductors": 28, "structure_from_the_learned_potential": {"lattice_angstrom": [[7.553, 0.0, 0.0], [-3.777, 6.541, 0.0], [0.097, -3.136, 38.696]], "species": ["Lu", "Lu", "Si", "Si", "Si", "Si", "Lu", "Lu", "Si", "Si", "O", "O", "O", "O", "O", "O", "O", "O", "O", "C", "C", "C", "C", "C", "C", "C", "C", "C", "C", "C", "C", "C", "C", "C", "C", "C", "C", "C", "C", "C", "C", "C", "C", "C", "C", "C", "C", "C", "C", "C", "C", "C", "C", "C", "C", "C", "C", "C", "C", "C", "C", "C", "C", "C", "C", "C", "C", "C", "C", "C", "C", "C", "C", "C", "C", "C", "C", "C", "C", "C", "C", "C", "C", "C", "C", "C", "C", "C", "C", "C", "C", "C", "C", "C", "C", "C", "C", "C", "C", "C", "C", "C", "C", "C", "C", "C", "C", "C", "C", "C", "C", "C", "C", "C", "C", "C", "C", "C", "C", "C", "C", "C", "C", "C", "C", "C", "C", "C", "C", "C", "C", "C", "C", "C", "C", "C", "C", "C", "C", "C", "C", "C", "C", "C", "C", "C", "C", "C", "C", "C", "C", "C", "C", "C", "C", "C", "C", "C", "C", "C", "C", "C", "C", "C", "C", "C", "C", "C", "C", "C", "C", "C", "C", "C", "C", "C", "C", "C", "C", "C", "C", "C", "C", "C", "C", "C", "C", "C", "C", "C", "C", "C", "C", "C", "C", "C", "C", "C", "C", "C", "C", "C", "C", "C", "C", "C", "C", "C", "C", "C", "C", "C", "C", "C", "C", "C", "C", "O", "O", "O", "O", "O", "O", "O", "O", "O", "Si", "Si", "Lu", "Lu", "Si", "Si", "Si", "Si", "Lu", "Lu", "Lu", "Lu", "Si", "Si", "Si", "Si", "Si", "Si", "Lu", "Lu", "Si", "Si", "Si", "Si", "Lu", "Lu"], "cartesian_positions_angstrom": [[5.39, 1.082, -15.591], [3.567, 4.407, -15.574], [-1.274, 3.724, -15.532], [0.618, 0.51, -15.371], [0.793, 4.866, -15.39], [2.632, 1.689, -15.237], [-1.065, 5.623, -13.4], [0.364, 2.676, -13.366], [4.998, 1.42, -12.768], [3.65, 5.042, -12.76], [-0.043, 4.336, -12.03], [-2.534, 4.404, -11.991], [3.743, 6.51, -11.969], [6.291, 2.157, -11.967], [1.22, 6.532, -11.947], [3.824, 2.207, -11.944], [2.471, 4.322, -11.93], [1.338, 2.115, -11.833], [2.493, 0.112, -11.822], [-0.012, 4.357, -10.607], [-2.514, 4.378, -10.547], [3.771, 6.532, -10.543], [3.789, 2.187, -10.537], [-1.253, 2.176, -10.536], [1.248, 6.537, -10.532], [2.506, 4.348, -10.528], [1.279, 2.166, -10.502], [2.512, 0.027, -10.489], [0.0, 2.907, -10.038], [-1.257, 5.091, -10.032], [1.252, 5.083, -10.048], [5.042, 2.916, -10.027], [6.29, 0.719, -10.026], [3.77, 5.084, -10.014], [2.53, 2.908, -10.0], [3.78, 0.735, -9.988], [1.248, 0.722, -9.978], [-0.004, 2.908, -8.488], [-1.257, 5.085, -8.481], [5.039, 2.914, -8.48], [6.293, 0.724, -8.48], [1.25, 5.085, -8.49], [3.776, 5.086, -8.476], [2.525, 2.904, -8.471], [1.248, 0.724, -8.459], [3.782, 0.733, -8.463], [2.515, 5.811, -7.965], [1.256, 3.631, -7.969], [0.001, 5.815, -7.964], [-2.518, 5.81, -7.953], [5.037, 1.459, -7.958], [3.78, 3.634, -7.952], [-1.258, 3.635, -7.96], [-0.007, 1.454, -7.956], [2.518, 1.453, -7.949], [2.514, 5.812, -6.421], [1.258, 3.634, -6.424], [3.778, 3.635, -6.413], [-0.002, 5.814, -6.421], [-2.52, 5.811, -6.417], [5.038, 1.455, -6.418], [-1.258, 3.633, -6.416], [-0.002, 1.454, -6.421], [2.518, 1.452, -6.417], [1.259, 2.18, -5.904], [3.774, 6.54, -5.905], [-1.26, 6.54, -5.907], [5.035, -0.001, -5.907], [2.516, 4.359, -5.904], [0.0, 4.362, -5.91], [3.775, 2.18, -5.902], [-1.256, 2.179, -5.904], [-2.516, 4.361, -5.902], [1.26, 2.183, -4.366], [0.001, -0.0, -4.367], [3.776, 2.182, -4.363], [2.517, 0.001, -4.368], [2.517, 4.361, -4.365], [-1.26, 2.179, -4.369], [5.037, -0.002, -4.369], [0.001, 4.359, -4.371], [-2.52, 4.36, -4.364], [5.036, 2.906, -3.847], [3.774, 5.088, -3.849], [6.294, 0.726, -3.851], [-0.002, 2.907, -3.853], [-1.258, 5.087, -3.855], [1.259, 0.73, -3.851], [2.517, 2.909, -3.85], [1.257, 5.087, -3.856], [3.779, 0.726, -3.853], [5.036, 2.907, -2.313], [3.777, 5.088, -2.313], [6.294, 0.727, -2.313], [0.0, 2.907, -2.313], [-1.259, 5.088, -2.313], [1.259, 0.727, -2.313], [2.518, 2.907, -2.313], [1.259, 5.088, -2.313], [3.777, 0.727, -2.313], [-1.259, 3.634, -1.799], [-2.518, 5.814, -1.799], [0.0, 1.454, -1.799], [1.259, 3.634, -1.799], [0.0, 5.814, -1.799], [2.518, 1.454, -1.799], [3.777, 3.634, -1.799], [2.518, 5.814, -1.799], [5.036, 1.454, -1.799], [-1.259, 3.634, -0.257], [-2.518, 5.814, -0.257], [0.0, 1.454, -0.257], [1.259, 3.634, -0.257], [0.0, 5.814, -0.257], [2.518, 1.454, -0.257], [3.777, 3.634, -0.257], [2.518, 5.814, -0.257], [5.036, 1.454, -0.257], [0.0, 4.361, 0.257], [-1.259, 6.541, 0.257], [1.259, 2.18, 0.257], [2.518, 4.361, 0.257], [1.259, 6.541, 0.257], [3.777, 2.18, 0.257], [5.036, 4.361, 0.257], [0.0, 0.0, 0.257], [-1.259, 2.18, 0.257], [0.0, 4.361, 1.799], [-1.259, 6.541, 1.799], [1.259, 2.18, 1.799], [2.518, 4.361, 1.799], [1.259, 6.541, 1.799], [3.777, 2.18, 1.799], [5.036, 4.361, 1.799], [0.0, 0.0, 1.799], [-1.259, 2.18, 1.799], [1.259, 5.088, 2.313], [3.777, 0.727, 2.313], [2.518, 2.907, 2.313], [3.777, 5.088, 2.313], [6.294, 0.727, 2.313], [5.036, 2.907, 2.313], [-1.259, 5.088, 2.313], [1.259, 0.727, 2.313], [0.0, 2.907, 2.313], [1.254, 5.088, 3.852], [3.774, 0.729, 3.852], [2.514, 2.907, 3.846], [3.778, 5.091, 3.856], [6.292, 0.732, 3.851], [5.035, 2.911, 3.851], [-1.265, 5.086, 3.857], [1.253, 0.727, 3.854], [-0.005, 2.907, 3.852], [5.032, 1.456, 4.367], [3.771, 3.633, 4.364], [2.513, 5.817, 4.362], [-0.004, 5.816, 4.368], [1.257, 3.633, 4.364], [2.514, 1.456, 4.364], [-2.518, 5.817, 4.368], [-1.259, 3.634, 4.37], [-0.003, 1.457, 4.363], [3.777, 3.638, 5.902], [2.513, 1.454, 5.901], [1.256, 3.632, 5.901], [-0.006, 5.81, 5.91], [5.031, 1.455, 5.907], [-2.521, 5.813, 5.905], [-1.26, 3.631, 5.908], [2.513, 5.813, 5.902], [-0.004, 1.455, 5.9], [1.254, 2.179, 6.413], [5.035, 4.359, 6.416], [2.512, 0.004, 6.414], [0.003, 4.354, 6.413], [3.771, 2.185, 6.415], [2.515, 4.358, 6.41], [7.548, 0.002, 6.415], [5.032, -0.001, 6.417], [6.292, 2.176, 6.421], [2.514, 0.002, 7.948], [0.004, 4.354, 7.946], [1.254, 2.179, 7.951], [3.774, 2.179, 7.954], [5.032, 4.361, 7.949], [2.513, 4.357, 7.95], [5.033, 0.002, 7.96], [-0.004, -0.002, 7.961], [6.289, 2.171, 7.966], [-1.247, 5.088, 8.445], [3.771, 0.726, 8.468], [5.028, 2.91, 8.475], [3.769, 5.081, 8.464], [1.257, 5.089, 8.469], [-0.005, 2.897, 8.479], [1.251, 0.732, 8.477], [2.513, 2.906, 8.473], [6.292, 0.719, 8.492], [-1.247, 5.096, 9.953], [3.773, 0.728, 9.996], [3.773, 5.079, 9.998], [5.023, 2.908, 10.02], [1.252, 0.728, 10.024], [-0.005, 2.9, 10.021], [1.258, 5.086, 10.017], [2.506, 2.906, 10.017], [6.294, 0.72, 10.056], [-2.497, 5.794, 10.483], [-1.264, 3.661, 10.492], [0.004, 5.824, 10.525], [5.03, 1.456, 10.53], [2.51, 1.447, 10.523], [1.238, 3.627, 10.522], [2.53, 5.802, 10.544], [3.762, 3.633, 10.546], [-0.012, 1.448, 10.602], [-2.434, 5.727, 11.818], [-1.269, 3.73, 11.825], [0.035, 5.828, 11.933], [1.195, 3.603, 11.919], [2.5, 1.444, 11.938], [4.993, 1.455, 11.963], [3.74, 3.624, 11.975], [2.54, 5.768, 11.986], [-0.041, 1.425, 12.021], [3.709, 0.697, 12.758], [2.404, 4.261, 12.754], [-1.301, 2.595, 13.353], [-3.244, 6.425, 13.389], [-1.021, 5.057, 15.229], [0.813, 1.874, 15.38], [4.507, 3.901, 15.365], [6.344, 0.654, 15.524], [1.804, 4.508, 15.566], [3.613, 1.206, 15.583], [-1.1, 2.88, 17.347], [-2.957, 6.122, 17.299], [1.704, 2.302, 17.487], [-0.16, 5.563, 17.416], [3.735, 3.471, 17.622], [5.655, 0.213, 17.754], [0.345, 1.511, 19.341], [-1.401, 4.863, 19.342], [1.65, 4.436, 19.35], [3.531, 1.177, 19.341], [3.73, 3.463, 21.072], [5.648, 0.215, 20.935], [1.705, 2.288, 21.199], [-0.179, 5.583, 21.273], [-2.973, 6.111, 21.336], [-1.092, 2.883, 21.387]]}, "structure_relaxed_in_r2scan": {"lattice_angstrom": [[7.553, 0.0, 0.0], [-3.777, 6.541, 0.0], [0.143, -3.199, 38.972]], "species": ["Lu", "Lu", "Si", "Si", "Si", "Si", "Lu", "Lu", "Si", "Si", "O", "O", "O", "O", "O", "O", "O", "O", "O", "C", "C", "C", "C", "C", "C", "C", "C", "C", "C", "C", "C", "C", "C", "C", "C", "C", "C", "C", "C", "C", "C", "C", "C", "C", "C", "C", "C", "C", "C", "C", "C", "C", "C", "C", "C", "C", "C", "C", "C", "C", "C", "C", "C", "C", "C", "C", "C", "C", "C", "C", "C", "C", "C", "C", "C", "C", "C", "C", "C", "C", "C", "C", "C", "C", "C", "C", "C", "C", "C", "C", "C", "C", "C", "C", "C", "C", "C", "C", "C", "C", "C", "C", "C", "C", "C", "C", "C", "C", "C", "C", "C", "C", "C", "C", "C", "C", "C", "C", "C", "C", "C", "C", "C", "C", "C", "C", "C", "C", "C", "C", "C", "C", "C", "C", "C", "C", "C", "C", "C", "C", "C", "C", "C", "C", "C", "C", "C", "C", "C", "C", "C", "C", "C", "C", "C", "C", "C", "C", "C", "C", "C", "C", "C", "C", "C", "C", "C", "C", "C", "C", "C", "C", "C", "C", "C", "C", "C", "C", "C", "C", "C", "C", "C", "C", "C", "C", "C", "C", "C", "C", "C", "C", "C", "C", "C", "C", "C", "C", "C", "C", "C", "C", "C", "C", "C", "C", "C", "C", "C", "C", "C", "C", "C", "C", "C", "C", "C", "O", "O", "O", "O", "O", "O", "O", "O", "O", "Si", "Si", "Lu", "Lu", "Si", "Si", "Si", "Si", "Lu", "Lu", "Lu", "Lu", "Si", "Si", "Si", "Si", "Si", "Si", "Lu", "Lu", "Si", "Si", "Si", "Si", "Lu", "Lu"], "cartesian_positions_angstrom": [[5.367, 1.116, -15.664], [3.555, 4.438, -15.649], [-1.277, 3.751, -15.624], [0.59, 0.551, -15.514], [0.761, 4.919, -15.482], [2.594, 1.741, -15.404], [-1.056, 5.566, -13.336], [0.355, 2.662, -13.329], [5.003, 1.423, -12.765], [3.645, 5.043, -12.765], [-0.041, 4.323, -12.021], [-2.526, 4.409, -12.005], [3.754, 6.514, -11.981], [6.299, 2.159, -11.971], [1.225, 6.522, -11.966], [3.815, 2.204, -11.951], [2.468, 4.316, -11.932], [1.335, 2.119, -11.842], [2.499, 0.109, -11.834], [-0.008, 4.349, -10.592], [-2.512, 4.374, -10.551], [3.778, 6.534, -10.549], [3.79, 2.18, -10.544], [-1.249, 2.178, -10.532], [1.248, 6.537, -10.546], [2.505, 4.347, -10.53], [1.284, 2.161, -10.505], [2.516, 0.026, -10.496], [0.008, 2.904, -10.031], [-1.256, 5.089, -10.036], [1.247, 5.084, -10.048], [5.042, 2.914, -10.036], [6.295, 0.72, -10.036], [3.774, 5.083, -10.025], [2.531, 2.902, -10.006], [3.782, 0.732, -10.0], [1.254, 0.721, -9.985], [-0.005, 2.908, -8.483], [-1.255, 5.082, -8.484], [5.043, 2.912, -8.484], [6.295, 0.724, -8.484], [1.253, 5.088, -8.491], [3.778, 5.086, -8.482], [2.528, 2.906, -8.472], [1.248, 0.719, -8.463], [3.782, 0.728, -8.471], [2.517, 5.812, -7.972], [1.257, 3.634, -7.976], [-0.0, 5.812, -7.967], [-2.516, 5.808, -7.962], [5.038, 1.456, -7.967], [3.783, 3.634, -7.961], [-1.258, 3.635, -7.962], [-0.005, 1.454, -7.96], [2.518, 1.45, -7.959], [2.513, 5.814, -6.427], [1.262, 3.635, -6.431], [3.779, 3.631, -6.419], [-0.0, 5.81, -6.424], [-2.514, 5.81, -6.423], [5.041, 1.454, -6.424], [-1.257, 3.636, -6.421], [-0.003, 1.453, -6.42], [2.517, 1.454, -6.42], [1.257, 2.182, -5.91], [3.777, 6.536, -5.914], [-1.257, 6.541, -5.91], [5.033, -0.0, -5.912], [2.518, 4.362, -5.91], [0.004, 4.358, -5.912], [3.779, 2.176, -5.906], [-1.258, 2.183, -5.909], [-2.517, 4.36, -5.908], [1.26, 2.181, -4.368], [0.001, -0.0, -4.37], [3.776, 2.179, -4.364], [2.518, 0.001, -4.369], [2.518, 4.362, -4.367], [-1.261, 2.18, -4.37], [5.037, 0.001, -4.369], [-0.001, 4.36, -4.37], [-2.517, 4.36, -4.369], [5.035, 2.908, -3.853], [3.778, 5.088, -3.854], [6.295, 0.727, -3.854], [-0.002, 2.907, -3.857], [-1.258, 5.088, -3.855], [1.26, 0.728, -3.855], [2.517, 2.908, -3.854], [1.257, 5.089, -3.857], [3.778, 0.724, -3.854], [5.036, 2.907, -2.313], [3.777, 5.088, -2.313], [6.294, 0.727, -2.313], [0.0, 2.907, -2.313], [-1.259, 5.088, -2.313], [1.259, 0.727, -2.313], [2.518, 2.907, -2.313], [1.259, 5.088, -2.313], [3.777, 0.727, -2.313], [-1.259, 3.634, -1.799], [-2.518, 5.814, -1.799], [0.0, 1.454, -1.799], [1.259, 3.634, -1.799], [0.0, 5.814, -1.799], [2.518, 1.454, -1.799], [3.777, 3.634, -1.799], [2.518, 5.814, -1.799], [5.036, 1.454, -1.799], [-1.259, 3.634, -0.257], [-2.518, 5.814, -0.257], [0.0, 1.454, -0.257], [1.259, 3.634, -0.257], [0.0, 5.814, -0.257], [2.518, 1.454, -0.257], [3.777, 3.634, -0.257], [2.518, 5.814, -0.257], [5.036, 1.454, -0.257], [0.0, 4.361, 0.257], [-1.259, 6.541, 0.257], [1.259, 2.18, 0.257], [2.518, 4.361, 0.257], [1.259, 6.541, 0.257], [3.777, 2.18, 0.257], [5.036, 4.361, 0.257], [0.0, 0.0, 0.257], [-1.259, 2.18, 0.257], [0.0, 4.361, 1.799], [-1.259, 6.541, 1.799], [1.259, 2.18, 1.799], [2.518, 4.361, 1.799], [1.259, 6.541, 1.799], [3.777, 2.18, 1.799], [5.036, 4.361, 1.799], [0.0, 0.0, 1.799], [-1.259, 2.18, 1.799], [1.259, 5.088, 2.313], [3.777, 0.727, 2.313], [2.518, 2.907, 2.313], [3.777, 5.088, 2.313], [6.294, 0.727, 2.313], [5.036, 2.907, 2.313], [-1.259, 5.088, 2.313], [1.259, 0.727, 2.313], [0.0, 2.907, 2.313], [1.261, 5.092, 3.856], [3.779, 0.724, 3.855], [2.512, 2.905, 3.852], [3.779, 5.088, 3.854], [6.291, 0.73, 3.856], [5.04, 2.911, 3.854], [-1.264, 5.086, 3.857], [1.258, 0.73, 3.855], [-0.001, 2.902, 3.857], [5.033, 1.458, 4.37], [3.773, 3.631, 4.362], [2.521, 5.816, 4.369], [-0.002, 5.811, 4.37], [1.256, 3.636, 4.365], [2.52, 1.453, 4.366], [-2.52, 5.819, 4.368], [-1.255, 3.634, 4.372], [-0.002, 1.45, 4.371], [3.774, 3.632, 5.904], [2.515, 1.458, 5.906], [1.26, 3.633, 5.906], [-0.003, 5.812, 5.914], [5.035, 1.456, 5.912], [-2.518, 5.814, 5.911], [-1.262, 3.634, 5.914], [2.516, 5.814, 5.912], [-0.003, 1.454, 5.913], [1.256, 2.181, 6.426], [5.029, 4.359, 6.423], [2.515, 0.008, 6.42], [0.003, 4.355, 6.421], [3.775, 2.182, 6.423], [2.518, 4.358, 6.424], [7.552, 0.0, 6.429], [5.034, 0.002, 6.424], [6.292, 2.181, 6.433], [2.519, 0.0, 7.957], [0.007, 4.362, 7.959], [1.26, 2.181, 7.967], [3.776, 2.18, 7.964], [5.035, 4.365, 7.963], [2.516, 4.358, 7.967], [5.032, 0.003, 7.969], [-0.0, -0.002, 7.975], [6.288, 2.174, 7.979], [-1.247, 5.091, 8.462], [3.773, 0.731, 8.477], [5.027, 2.911, 8.48], [3.772, 5.082, 8.482], [1.263, 5.092, 8.485], [-0.001, 2.901, 8.475], [1.258, 0.732, 8.482], [2.519, 2.904, 8.484], [6.294, 0.72, 8.496], [-1.251, 5.098, 9.976], [3.772, 0.734, 10.015], [3.777, 5.084, 10.019], [5.024, 2.92, 10.027], [1.246, 0.734, 10.032], [-0.006, 2.902, 10.019], [1.256, 5.09, 10.035], [2.512, 2.903, 10.032], [6.292, 0.724, 10.06], [-2.501, 5.803, 10.494], [-1.261, 3.662, 10.498], [0.001, 5.827, 10.539], [5.03, 1.467, 10.528], [2.503, 1.448, 10.546], [1.24, 3.626, 10.53], [2.528, 5.807, 10.552], [3.764, 3.637, 10.562], [-0.015, 1.457, 10.592], [-2.44, 5.744, 11.831], [-1.264, 3.724, 11.835], [0.04, 5.83, 11.948], [1.188, 3.601, 11.929], [2.476, 1.441, 11.968], [5.004, 1.473, 11.97], [3.74, 3.634, 11.994], [2.552, 5.78, 12.001], [-0.045, 1.442, 12.021], [3.719, 0.707, 12.766], [2.398, 4.267, 12.765], [-1.304, 2.6, 13.322], [-3.274, 6.47, 13.332], [-1.014, 5.026, 15.384], [0.827, 1.846, 15.48], [4.534, 3.834, 15.515], [6.376, 0.62, 15.612], [1.829, 4.473, 15.648], [3.639, 1.163, 15.659], [-1.049, 2.849, 17.472], [-2.921, 6.109, 17.404], [1.772, 2.275, 17.564], [-0.113, 5.52, 17.523], [3.765, 3.474, 17.756], [5.646, 0.204, 17.814], [0.505, 1.558, 19.481], [-1.352, 4.846, 19.479], [1.663, 4.405, 19.486], [3.546, 1.147, 19.475], [3.763, 3.479, 21.22], [5.655, 0.205, 21.139], [1.785, 2.258, 21.402], [-0.122, 5.546, 21.43], [-2.927, 6.107, 21.49], [-1.044, 2.858, 21.558]]}}], "notes_on_the_results": {"notes": ["the search could add or remove atoms at the chemical potentials given, as if from a reservoir, and the interface energy includes what that gained; had the two crystals been their only source, with pure elements left over, the same cells would give −5.48 J/m², or less if those elements reacted in turn", "the bulk lattices, and any relaxation that isn't's, with its printed forces, are from older builds, which hold a lanthanide's 4f shell in the core by other PAW files: pslibrary's, with an added f projector"]}, "run_times": ["structure search with the learned potential PET-MAD, 2 runs (195 to 252 atoms): 1,330 to 1,796 s each on 16 vCPUs (AMD EPYC).", "r²SCAN relaxation in our DFT code, 2 runs (195 to 252 atoms): 414 to 1,109 s each on 16 vCPUs (AMD EPYC).", "r²SCAN single point of a contact's cell in our DFT code, 2 runs (195 to 252 atoms): 98 to 106 s each on 16 vCPUs (AMD EPYC, Intel Xeon).", "r²SCAN single point of the bulk semiconductor in our DFT code (2 atoms): 3 s on 16 vCPUs (AMD EPYC).", "r²SCAN single points of the bulk references in our DFT code, 4 runs (2 to 8 atoms): 3 to 15 s each on 8 vCPUs (AMD EPYC, Intel Xeon).", "r²SCAN single points of the bulk references in our DFT code (2 atoms): 5 s on 16 vCPUs (AMD EPYC)."]}